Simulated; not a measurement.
{"formula": "BaMg4Ge2Si", "space_group": "P4/mmm", "property": "plasma frequency and Fermi velocity", "method": {"name": "r²SCAN", "program": "The DFT code and BoltzTraP2 26.3.1", "known_error": "In our tests on 28 metals, its plasma frequencies missed the measured ones by 13% in the median and were mostly too high, most of all in the magnets Fe and FeSn, at 1.7 and 2.6 times the measured."}, "notes": ["BoltzTraP2 interpolated the bands from 288 irreducible k-points. The sums over the Fermi surface are at 300 K, without spin–orbit coupling. The plasma frequency is Drude's, unscreened. All electrons are taken to have one mean free path λ, which isn't calculated. Correlations that make electrons heavier are left out."], "caution": "Some of these results are doubtful; see the notes after them.", "values": {"plasma_frequency_eV": 1.19, "rms_fermi_velocity_1e5_m_per_s": 3.72, "resistivity_times_mean_free_path_1e-16_ohm_m2": 141, "lowest_plasma_frequency_eV": 1.16, "highest_plasma_frequency_eV": 1.21, "resistivity_times_mean_free_path_along_best_axis_1e-16_ohm_m2": 136, "resistivity_times_mean_free_path_along_worst_axis_1e-16_ohm_m2": 153}, "structure": {"cell": {"a": 4.62, "c": 8.719}, "sites": [["Ba", "1a", 0, 0, 0], ["Mg", "4i", 0, 0.5, 0.3203], ["Ge", "2h", 0.5, 0.5, 0.1484], ["Si", "1b", 0, 0, 0.5]], "relaxed_in": "r²SCAN", "starting_structure": "a calculated one from the Open Quantum Materials Database"}, "ground_state": {"method": "r²SCAN", "program": "dft", "energy_above_hull_meV_per_atom": 12, "magnetic_order": "none"}, "notes_on_the_results": {"notes": ["The plasma frequency is 1.21 eV in the ab plane and 1.16 along c, with a root mean square of 1.19. On their own k-mesh, these sums have 0.092 states per eV and atom at the Fermi level.", "The resistivity times λ is 136 × 10⁻¹⁶ Ω m² in the ab plane and 153 along c, with a harmonic mean of 141.", "In this method it has few carriers, whose number rests on a slight overlap of the bands, so these figures are only rough."]}, "run_times": {"this_property": ["r²SCAN single point with band energies, 2 runs (8 atoms, 216 k-points): 10 s (bands at 50 k-points) and 18 s (bands at 126 k-points) on 4 vCPUs (AMD EPYC).", "r²SCAN single point with band energies, 3 runs (8 atoms, 216 k-points): from 9 s (bands at 288 k-points) to 10 s (bands at 320 k-points) on 16 vCPUs (AMD EPYC), summing to 29 s.", "BoltzTraP2, band interpolation and Boltzmann transport, 3 runs (8 atoms, 4 bands): from 4 s (50 irreducible k-points) to 5 s (288 irreducible k-points) on 4 vCPUs (AMD EPYC), summing to 13 s.", "Together these used 10 vCPU-minutes."]}}